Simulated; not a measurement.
{"step": "Al(CH3)2Cl* → Al(CH3)2* + Cl*", "covered_by": "CH3CH(CH3)O*, 5 in the cell, or 3.7 a nm²", "face": "γ-TiAl(110)", "about": "Part of a network of reactions for the thermal atomic layer deposition of TiAl on itself. The slab was cut from the crystal at rev-vdW-DF2's lattice (a = 2.808, c = 4.064 Å), and is 8.4 Å thick, with its lowest 57% of atoms held and Al outermost. Its indices are those of the usual four-atom cell, whose a is √2 times that one. In rev-vdW-DF2 it had the lowest surface energy, by only 1 to 3%, of 8 endings of 5 low-index faces that aren't polar, each in its smallest cell, at chemical potentials midway between those of the film's equilibria with its two neighbouring solids. In rev-vdW-DF2's tests of this slab with Cl, CO and an adatom, a finer k-mesh than the energies' moved an energy of adsorption by up to 0.02 eV (1.3%), a wider cell (where the site was the same) by 0.02 eV (1.4%), and more held layers by 0.09 eV (6.0%), where the percentages are of those energies' mean size. The film is taken to be this form of the crystal, though it may grow in another, or be amorphous. The clean slab has no moment in rev-vdW-DF2, but r²SCAN+rVV10 has a magnetic state that is 5 meV an atom lower, which isn't used.", "method": "Plane-wave PAW DFT in our DFT code. rev-vdW-DF2 made the structures and vibrations, from starts that learned potentials proposed, and r²SCAN+rVV10, optB88-vdW and RPBE are single points on those structures. optB88-vdW is close kin to rev-vdW-DF2, so their agreement shows little. RPBE has no dispersion, so it binds large fragments too weakly, to the slab and to each other. A star marks what is adsorbed. Energies are electronic, with no zero-point energy unless they say so. PET-MAD ran with D3 dispersion. The slab is Al48Ti36, with its lowest 48 atoms held, in a cell of 1.37 nm² by 27.5 Å, with a dipole correction. Its k-mesh is 2×2 shifted for structures and 3×3 for energies, which are extrapolated from a Gaussian smearing of 0.2 eV. Each energy had a search for lower electronic states. rev-vdW-DF2's also tested for a magnet, and the other methods have spin only where it found one. In a bond or a structure the slab's atoms are marked (s) and the layer's (l), and z is from the slab's highest atom under the layer alone. Atoms count as bonded within 1.22 times the sum of their covalent radii plus 0.1 Å, and hollows of different stacking aren't told apart. Wavenumbers are with the slab held still, so by the reduced mass the stretch of a bond to one of its atoms is too low, by up to about half where that atom is much the lighter. The layer is held still too, so the stretch of a heavy atom's bond to one of its light atoms can be several times too low. The layer's copies are spectators, and whatever the equation names is added to them. Every structure has that same count, which stay whole on the slab but are arranged anew, and its energy is taken against the layer alone, as its own search arranged it, which needn't be the lowest way. What is added can squeeze the spectators into the rest of a small cell, which can cost more than on a wide face at this coverage. Only a metal atom that is added, bare or in a complex, may bond to spectators, and not if one of its ligands is their like. Any other bond to one counts as another species, and so as another step. Whether such a layer would form, or last at a process's temperature, isn't tested here. Each reactant and product is at its lowest found, in a cell of its own with the whole layer. But Al(CH3)2Cl* was sought by landing the free molecule, so a lower form may lie behind a barrier. A path may pass through such a form, and the values still count from the given one.", "the_layer_alone_in_rev-vdW-DF2": {"copies_by_their_bonds": {"O to 2 Al": 5}}, "search": "The learned potential PET-MAD began 18 scans and 40 guesses with the bonds half made, tried tops in 96 further arrangements of the spectators, and refined the lowest. Another search began from a low pose of Al(CH3)2Cl* that DFT had relaxed. DFT tried only the lowest few paths, and a lower one may exist. Moves between sites, of the spectators too, are taken to be faster than the step.", "known_errors": ["Against 15 barriers of small molecules on Ru, Rh, Ir and NiAl, derived from measurements (three are those of functionals that match molecular beams, one of them RPBE), the mean absolute error was 0.41 eV (46% of the mean size) in rev-vdW-DF2, 0.50 (55%) in r²SCAN+rVV10, 0.35 (39%) in optB88-vdW and 0.16 (18%) in RPBE. On average rev-vdW-DF2 put the 7 from the gas 0.56 eV (77%) too low, the 5 splittings on the surface 0.29 eV (31%) too low and the 3 recombinations 0.28 eV (22%) too high. In rev-vdW-DF2, 29 differences between them of over 0.2 eV (0.87 on average) were 58% off, and 86% had the right sign. So rev-vdW-DF2 missed our pass mark (0.2 eV and 25%, with differences under 50% off and 85% right in sign). RPBE met it. Trends between faces are barely tested. No measured case had a halogen, a precursor or a large ligand, or was on Mo or a silicide.", "In all 26 whole reactions that were checked against tabulated enthalpies (of metal halides, carbonyls and RuO₄), all four methods put the way from the gaseous precursor to the film too far uphill, by a mean 1.6 to 1.9 eV a molecule (47% to 57% of the mean size). Their spread doesn't show this error, and how it's shared among the steps is unknown.", "That check is of clean faces. Among spectators only two values were checked, water's binding among O on Ru and CO's barrier to burning among O on Rh (with 0.44 of a layer, against the measured 0.5), and the mean absolute error was 0.18 eV (20% of the mean size) in rev-vdW-DF2, 0.33 (37%) in r²SCAN+rVV10, 0.18 (21%) in optB88-vdW and 0.27 (30%) in RPBE. These are too few for a pass.", "A lower arrangement may exist. A fragment that is no step's reactant has seldom had such a start.", "Of 161 random states and tops on covered faces, a search twice as long from another seed found one lower by over 0.1 eV for 29 (18%), by 1.12 eV at most, and only a higher one for 25. It found one for 1 of the 2 that had none.", "In 14 random cases with no spin in the narrower cells, VASP's r²SCAN+rVV10 gave the saddles' heights over their two ends within 0.008 eV of this program's on average (1.0% of their mean size), and 0.04 eV at worst."], "outcome": "On the lowest proposed path DFT found no saddle, and its start relaxed straight to the products. The top is no stationary point: DFT relaxed it with its reacting coordinates held where PET-MAD's path was highest, and with springs on any other bond within the adsorbate that was about to part.", "top_above_the_reactants_eV": {"clean": {"rev-vdW-DF2": 0.2, "r²SCAN+rVV10": 0.25, "optB88-vdW": 0.21, "RPBE": 0.21}}, "top_above_the_free_molecule_eV": {"clean": {"rev-vdW-DF2": -1.11, "r²SCAN+rVV10": -1.24, "optB88-vdW": -1.08, "RPBE": -0.29}}, "rates": {"about": "By transition-state theory, at kT/h over the highest in free energy of the top and the two sides, with no tunnelling, diffusion or count of equivalent paths. Where two fragments meet, a constant is per site, and is to be multiplied by both coverages. The adsorbate's atoms vibrate harmonically on a rigid slab, with imaginary modes and those under 50 cm⁻¹ raised to that, which understates the entropy of what is loosely bound. They leave out the layer's own vibrations and the entropy of its arrangements. The products apart have no energy here, so no rise to them is counted.", "°C": [200, 300, 400], "from_the_gas": {"about": "Of an ideal gas that is trapped at every collision, and then either leaves or takes this step, on 15 sites a nm². It assumes a free way to where the path begins, which may be a ready hole in the layer, so the real chance may be orders of magnitude lower.", "collisions_per_site_and_s_at_10_Pa": [8400.0, 7600.0, 7000.0], "log10_chance_per_collision_if_the_way_in_is_free": {"rev-vdW-DF2": [-5.3, -5.5, -5.7], "r²SCAN+rVV10": [-2.9, -3.6, -4.0], "optB88-vdW": [-3.7, -4.2, -4.6], "RPBE": [-24.2, -21.2, -19.0], "range": [21.3, 17.6, 15.0], "range_without_RPBE": [2.4, 1.9, 1.7]}}}, "in_rev-vdW-DF2": {"apart": {"Al(CH3)2Cl*": "it lies clear of the slab", "Al(CH3)2*": "Al to 2 Al and 1 Ti; Al to a spectator's O"}, "along_the_path": {"top": {"eV_against_the_top_on_the_structures_mesh": 0.0, "parting_Al1–Cl10_Å": 3.22, "bonded": "Al to 2 Al; Cl to 1 Al; Al to a spectator's O"}, "after": {"eV_against_the_top_on_the_structures_mesh": -0.12, "parting_Al1–Cl10_Å": 3.69, "bonded": "Al to 2 Al and 1 Ti; C to 1 Al; Cl to 2 Al; Al to a spectator's O"}}, "at_the_top": {"bonds_to_the_slab_Å": {"Al1–Al(s)": [2.93, 3.04], "Cl10–Al(s)": [2.24]}, "own_bonds_Å": {"Al1–C2": 2.01, "Al1–C6": 2.0}, "bader_charge_e": -0.47, "bader_charges_e": {"Al1": 1.89, "C2": -0.69, "C6": -0.65, "Cl10": -0.84}, "work_function_eV": {"the_layer_alone": 2.9, "with_it": 3.36}, "wavenumbers_cm-1": "72 81 115 134 163 173 204 233 255 278 312 372 548 570 612 652 681 705 1154 1169 1377 1398 1417 1430 2871 2918 2924 3004 3007 3090", "to_the_nearest_spectators_Å": ["Al1–O(l) 1.89", "H7–H(l) 1.91", "C2–H(l) 2.49"], "structure_Å": "Al1 0.00 0.00 2.06; C2 -0.90 -1.69 2.67; H3 -0.23 -2.55 2.51; H4 -1.03 -1.56 3.76; H5 -1.90 -1.96 2.28; C6 1.05 0.61 3.65; H7 0.83 1.64 3.95; H8 0.69 -0.05 4.45; H9 2.14 0.46 3.61; Cl10 2.65 -1.81 2.31; Al(s) -1.64 -1.43 -0.06; Al(s) -1.67 1.43 0.12; Al(s) 2.52 -1.42 0.11; O(l) -1.41 1.25 1.97; H(l) 2.30 2.52 3.12; H(l) -2.01 -3.84 3.26"}}, "notes": ["Al(CH3)2Cl* is bound differently on the clean face (Al to 4 Al and 1 Ti; C to 1 Al; Cl to 1 Al), so the two faces' values are of unlike states.", "The two faces' tops are bound in unlike ways, so their difference includes a change of path.", "In RPBE the reactant lies above the free molecule at this structure, so barriers and rates from that state mean little there."], "doubts": ["The barrier to getting through the layer from the gas has no estimate here, and may be what limits this step.", "Some of these results are doubtful; see the notes after them."], "notes_on_the_results": {"doubts": ["In rev-vdW-DF2 2 of 6 starts of Al(CH3)2Cl* didn't stay as they were. The lowest of those became Al(CH3)Cl* + CH3*, 0.12 eV above the given state, which may be short-lived.", "Another path has a saddle in rev-vdW-DF2, at +0.44 eV from this top."]}, "run_times": ["a search for a fragment's layers with the learned potential PET-MAD (216 atoms): 9,014 s on 16 vCPUs (AMD EPYC).", "anneals by molecular dynamics, and relaxations with a learned potential, and not DFT (139 atoms): 135 s on one shared H100.", "relaxations with a learned potential, and not DFT (139 atoms): 2 s on one shared H100.", "rev-vdW-DF2 relaxation of a slab in our DFT code, 5 runs (139 atoms): 194 to 315 s each on 16 vCPUs (AMD EPYC, Intel Xeon).", "rev-vdW-DF2 single point on a slab in our DFT code, with a search for lower electronic states, 3 runs (139 to 149 atoms): 36 to 925 s each on 16 vCPUs (AMD EPYC, Intel Xeon).", "a search for a fragment's poses with the learned potential PET-MAD (94 atoms): 450 s on 16 vCPUs (AMD EPYC).", "a search for a step's saddles with the learned potential PET-MAD, 3 runs (94 to 149 atoms): 926 to 4,574 s each on 16 vCPUs (AMD EPYC).", "a search for a fragment's poses among spectators with the learned potential PET-MAD (149 atoms): 1,793 s on 16 vCPUs (AMD EPYC).", "rev-vdW-DF2 search for a saddle and its ends in our DFT code, with the learned potential PET-MAD choosing the steps, 2 runs (149 atoms): 777 to 1,563 s each on 16 vCPUs (AMD EPYC, Intel Xeon).", "r²SCAN+rVV10 single point on a slab in our DFT code, with a search for lower electronic states, 2 runs (139 to 149 atoms): 290 to 340 s each on 16 vCPUs (AMD EPYC, Intel Xeon).", "optB88-vdW single point on a slab in our DFT code, with a search for lower electronic states, 2 runs (139 to 149 atoms): 59 to 89 s each on 16 vCPUs (AMD EPYC).", "RPBE single point on a slab in our DFT code, with a search for lower electronic states, 2 runs (139 to 149 atoms): 41 to 66 s each on 16 vCPUs (AMD EPYC).", "rev-vdW-DF2 force constants of an adsorbate by finite differences in our DFT code, 2 runs (149 atoms): 1,693 to 2,226 s each on 16 vCPUs (Intel Xeon)."]}